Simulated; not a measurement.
{"formula": "Mg2TiO4", "space_group": "P4_122", "property": "Seebeck coefficient against doping and temperature", "of": {"carriers": "holes"}, "method": {"name": "Boltzmann equation at a constant relaxation time, on HSE06's bands with spin–orbit coupling, as our own script fitted them to its levels and r²SCAN's", "program": "The DFT code and BoltzTraP2 26.3.1", "known_error": "In our only tests with gaps over 1 eV in r²SCAN, on three oxides and TiCoSb, whose gaps reach 2.2 eV, it fell short of all 14 measured coefficients, typically by a third. Our checks add no k-points between the lines that a note describes, so a value can occasionally be off by several times what they show, above all where many bands cross near an edge, as in a supercell."}, "notes": ["Each mass is that of one parabolic band with as many holes and the same conductivity or Seebeck coefficient.", "The values without an axis are for grains of all orientations side by side.", "While one sign of carrier conducts, the coefficient depends on how the relaxation time changes with energy, and not on its length. The second set of values has scattering in proportion to the density of states, which in doped crystals missed measurements by more, nearly always falling short, and sometimes had the wrong sign.", "Doping only moves the Fermi level in the static crystal's bands, which is crude at 10²¹ per cm³. Phonon drag and polarons are left out, and whether the crystal can be so doped or so heated isn't calculated.", "The remaining notes are on the crystal's structure and ground state.", "In a wide-gap oxide of Ti, V, Nb, Ta, Mo or W, the gap in r²SCAN is typically 0 to 15% below the measured edge of absorption, by our tests."], "caution": "Some of these results are doubtful; see the notes after them.", "values": {"net_doping_per_cm3": [1e+18, 1e+19, 1e+20, 1e+21], "seebeck_coefficient_microvolt_per_K": {"300 K": [769, 570, 372, 178], "600 K": [831, 633, 435, 237], "900 K": [868, 670, 471, 274]}, "seebeck_coefficient_with_scattering_by_density_of_states_microvolt_per_K": {"300 K": [723, 525, 328, 141], "600 K": [805, 607, 409, 214], "900 K": [850, 651, 453, 257]}, "seebeck_coefficient_by_axis_microvolt_per_K": {"a": {"300 K": [775, 576, 378, 183], "600 K": [834, 636, 438, 240], "900 K": [867, 669, 470, 272]}, "c": {"300 K": [756, 557, 359, 164], "600 K": [824, 625, 427, 231], "900 K": [870, 671, 473, 276]}}, "conductivity_over_relaxation_time_1e18_per_ohm_m_s": {"300 K": [0.006, 0.06, 0.6, 5.6], "600 K": [0.0043, 0.042, 0.42, 4.0], "900 K": [0.0033, 0.033, 0.33, 3.2]}, "conductivity_over_relaxation_time_by_axis_1e18_per_ohm_m_s": {"a": {"300 K": [0.0061, 0.061, 0.61, 5.8], "600 K": [0.0045, 0.045, 0.45, 4.3], "900 K": [0.0036, 0.036, 0.35, 3.4]}, "c": {"300 K": [0.0058, 0.058, 0.57, 5.1], "600 K": [0.0037, 0.037, 0.37, 3.4], "900 K": [0.0029, 0.029, 0.29, 2.7]}}, "fermi_level_below_the_valence_band_top_eV": {"300 K": [-0.17, -0.11, -0.05, 0.02], "600 K": [-0.4, -0.28, -0.16, -0.03], "900 K": [-0.64, -0.47, -0.29, -0.1]}, "conductivity_mass_in_electron_masses": {"300 K": [4.7, 4.7, 4.7, 5.1], "600 K": [6.6, 6.6, 6.7, 7.0], "900 K": [8.5, 8.5, 8.5, 8.8]}, "seebeck_mass_in_electron_masses": {"300 K": [8.4, 8.4, 8.4, 7.9], "600 K": [6.8, 6.8, 6.8, 6.6], "900 K": [6.1, 6.1, 6.0, 5.9]}, "highest_power_factor_over_relaxation_time_1e10_W_per_m_K2_s": {"300 K": 18, "600 K": 23, "900 K": 24}, "doping_at_that_power_factor_per_cm3": {"300 K": 1e+21, "600 K": 1e+21, "900 K": 1e+21}, "seebeck_coefficient_at_that_power_factor_microvolt_per_K": {"300 K": 178, "600 K": 237, "900 K": 274}, "gap_of_these_bands_eV": 5.23}, "structure": {"cell": {"a": 5.978, "c": 8.396}, "sites": [["Mg", "4a", 0, 0.2485, 0], ["Mg", "4c", 0.2521, 0.2521, 0.375], ["Ti", "4b", 0.5, 0.2365, 0], ["O", "8d", 0.0266, 0.2627, 0.7523], ["O", "8d", 0.2607, 0.4831, 0.9834]], "relaxed_in": "r²SCAN", "starting_structure": "a calculated one from the Materials Cloud three-dimensional crystals database, as copied in the data set Massive Atomic Diversity"}, "ground_state": {"method": "r²SCAN", "program": "dft", "energy_above_hull_meV_per_atom": 5, "magnetic_order": "none"}, "notes_on_the_results": {"notes": ["The bands are r²SCAN's, corrected by a fit to HSE06's own levels at 36 k-points. Near the edges the fit misses a point that is left out of it by about 2 meV, on average.", "The bands have a gap of 5.23 eV, against a gap of 3.96 eV in r²SCAN with spin–orbit coupling.", "Within 0.3 eV of their top, the valence bands have maxima at Γ (one valley), at Γ (one valley, 0.02 eV lower), at Γ (one valley, with one spin, 0.07 eV lower), at a point near k = (0.2, 0.2, 0.5) (4 valleys, 0.07 eV lower) and further off at other points. Here k is in the reciprocal axes of the conventional cell. Valleys with a barrier of under 15 meV between them count as one. Where the coupling parts the spins, a valley that is named for a point may lie beside it. Where two bands cross, the interpolation can make the crossing look like a valley.", "The sums count the calculated bands' states within 1.2 eV of the band edges, with BoltzTraP2's limit on the Fermi function's argument (fd._FD_XMAX) set to 60. For the second set, our script finds the mean squared velocity at each energy in bins of 0.005 meV, on up to eight randomly shifted k-meshes.", "BoltzTraP2 interpolated the bands from 195 k-points that symmetry leaves distinct, and misses further points near the edges by about 1 meV. The crystal's lattice planes lie up to 8.4 Å apart, so each k-point near a band edge was put on a line of 12 across the zone, at right angles to those planes. As a check, the sums were repeated with lines of half as many, and with a Fourier series that is smoother from one line to the next, each time with other random shifts. That changes the given tables of Seebeck coefficients and conductivities by 3% or less, with a coefficient's size taken as at least 86 μV/K and at most 500.", "The highest power factor is sought among the dopings of 10¹⁷ to 10²¹ per cm³ that give the coefficient the carriers' own sign, and leave the Fermi level within 0.5 eV of the gap. At 300, 600 and 900 K it is still rising at one of those limits."]}, "run_times": {"this_property": ["r²SCAN+SOC single point with band energies, 7 runs (28 atoms, 36 k-points): from 21 s (bands at 5 k-points) to 2.5 min (bands at 65 k-points) on 16 vCPUs, summing to 6.9 min.", "Gaussian-process model of a hybrid's correction to the bands, 3 runs: 2 s each on 4 vCPUs (AMD EPYC), summing to 6 s.", "HSE06+SOC single point with band energies, 5 runs (28 atoms, 18 k-points, bands at 6 k-points, light settings): 2.2 to 3.1 min each on 32 vCPUs (AMD EPYC), summing to 14 min.", "BoltzTraP2, band interpolation and Boltzmann transport, 3 runs (28 atoms, 60 bands): from 63 s (195 irreducible k-points) to 69 s (109 irreducible k-points) on 4 vCPUs (AMD EPYC), summing to 3.3 min.", "BoltzTraP2, band interpolation and search for valleys (28 atoms, 60 bands, 70 irreducible k-points): 3 s on 4 vCPUs (AMD EPYC).", "Together these used 9.4 vCPU-hours."]}}